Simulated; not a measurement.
{"formula": "CdGaSbSe", "space_group": "R3m", "property": "point defect", "of": {"defect": "Mg on Ga's site"}, "method": {"name": "HSE06 supercell at one k-point, with the atoms held where r²SCAN+rVV10 left them after a search in PBEsol, and corrected for its size", "program": "VASP 6.6.1, with our DFT code for the band gap and the permittivities, and pydefect 0.10.1 for the correction"}, "notes": ["Charges from +1 to −1 were calculated, in a supercell of 48 atoms whose images lie 11.4 Å apart. There, at one mean-value k-point, away from Γ, VASP relaxed eight defect structures with PBEsol, and then, with r²SCAN+rVV10, the best at each charge that the defect held. A relaxation stops, often at its first step in the second functional, once it is predicted to gain under 4 meV more in the first or 8 meV in the second, and that gain is counted. One that runs out of steps may have up to 50 meV left. The size correction (after Kumagai and Oba) uses a static permittivity of 12.5 to 12.9 by axis.", "Only the nearest neighbours are listed, so longer bonds may be left out.", "The remaining notes are on the crystal's structure and ground state.", "Without spin–orbit coupling, a narrow gap in r²SCAN+rVV10 of a compound of Sb, Te, Hg or Tl can be too wide as well as too narrow.", "With spin–orbit coupling a gap in r²SCAN+rVV10 is usually too narrow, so it needn't be nearer the real one than the gap without."], "caution": "Some of these results are doubtful; see the notes after them.", "structure": {"cell": {"a": 4.305, "c": 21.238}, "sites": [["Cd", "3a", 0, 0, 0], ["Ga", "3a", 0, 0, 0.4956], ["Sb", "3a", 0, 0, 0.8692], ["Se", "3a", 0, 0, 0.3799]], "relaxed_in": "r²SCAN+rVV10", "starting_structure": "a guess, made by putting other elements into a structure that a learned potential had relaxed, and scaling its cell"}, "values": {"host_band_gap_eV": 0.97, "stable_charges": [0, -1], "transition_levels": [{"charges": "0/-1", "above_valence_band_eV": null, "below_conduction_band_eV": null}]}, "ground_state": {"method": "r²SCAN+rVV10", "program": "our DFT code", "energy_above_hull_meV_per_atom": 13, "magnetic_order": "none"}, "notes_on_the_results": {"notes": ["VASP then ran HSE06 on two of the defect's structures and on the perfect cell, with the atoms held. Those are the states that were stable in r²SCAN or might become so, and the hybrid hasn't tested any other charge. The valence-band top is the perfect cell's highest level, moved by r²SCAN's step from its k-point to the true top, and the gap of 1.0 eV is HSE06's by our DFT code. These values leave out spin–orbit coupling, which narrows the ground state's gap by 0.20 eV.", "A carrier is widely spread in the hybrid. In so small a cell its exchange with itself and the size correction then make its level too deep, so that isn't settled. In our tests such acceptors came out 0.15 to 0.35 eV deeper than measured.", "As the Fermi level rises through the gap, the defect's charge goes from 0 to −1. (0/−1) isn't settled, and came out 0.06 eV above the valence-band top and 0.91 eV below the conduction-band bottom. No positive state was found to be stable in the gap.", "Counting from the valence-band top, the study from r²SCAN+rVV10's energies, in the same gap, has (0/−1) shallow, about 0.026 eV from the valence-band top by a hydrogen-like model.", "At a charge of −1, it has 1 Se at 2.48 Å and 3 Sb at 2.73 Å, where Ga had 1 Se at 2.46 Å and 3 Sb at 2.63 Å. At a charge of 0, with one unpaired electron, it has 1 Se at 2.47 Å and 3 Sb at 2.73 to 2.79 Å, where Ga had 1 Se at 2.46 Å and 3 Sb at 2.63 Å, and lies 0.3 Å off the site.", "At a charge of 0 a carrier has a wide orbital, which in so small a cell gains up to 0.10 eV too much by exchange with itself, so it may be bound that much less."], "on_the_method": {"known_error": "Only two deep acceptors' levels were checked, which were 0.06 and 0.13 eV deeper than measured."}}, "run_times": {"this_property": ["Our DFT code, r²SCAN single point, 2 runs (4 atoms): 6 s (108 k-points) and 8 s (392 k-points) on 4 vCPUs (AMD EPYC).", "Our DFT code, r²SCAN single point with band energies, 4 runs (4 atoms, 196 k-points): from 7 s (bands at 21 k-points) to 24 s (bands at 150 k-points) on 4 vCPUs (AMD EPYC), summing to 47 s.", "Our DFT code, HSE06 single point with band energies (4 atoms, 196 k-points, bands at 3 k-points): 65 s on 16 vCPUs (AMD EPYC).", "Our DFT code, r²SCAN single point with band energies (4 atoms, 196 k-points, bands at 4 k-points): 8 s on 4 vCPUs (AMD EPYC).", "Our DFT code, r²SCAN DFPT Γ-point phonons, permittivity and Born charges with their ground state (4 atoms, 392 k-points, further k-points of its own for the field's response): 49 s on 16 vCPUs (AMD EPYC).", "pydefect, finite-size charge corrections, 8 runs: 2 s each on 4 vCPUs, summing to 16 s.", "Its runs, timed or not, include those on the perfect crystal, and the semilocal search for the defect's structures."]}}